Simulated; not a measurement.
{"formula": "Tl4BrCl3", "space_group": "Pmmm", "property": "orbital make-up of the electronic states", "method": {"name": "r²SCAN+rVV10, with Löwdin's projections of the states", "program": "our DFT code", "known_error": "In our tests on 61 crystals, our DFT code and VASP agreed within 0.05 eV on a centre and 1 point on a share nine times in ten, but another choice of orbitals often changes a share by 10 to 60% of itself, and typically moves a centre by 0.1 eV, or by 0.3 for an early metal's d and 0.7 for a metal's p."}, "notes": ["Our DFT code projects the states on free atoms' orbitals, made orthogonal by Löwdin's method, and our own script averages over energy, so counts and shares are approximate.", "A shell's centre is the mean energy of the middle 80% of its filled states, over all its element's atoms, and its marks are the means around their 10% and 90% points. Its count includes its share of the bonds, so a formally empty shell has one too.", "Energies are from the valence-band top, and states are counted down to −17 eV. A shell may have gaps between its marks, so its centre is a mean and needn't be a level. Weight in a distant band can pull a mark far out, and the centre too.", "The shares of the highest filled and the lowest empty state are means over any states that are degenerate with them. Those within 0.3 eV can differ, since a flatter band nearby can outweigh that state.", "The rest of the states lies in shells that aren't named, such as most elements' outer s, or in no orbital, as between the atoms.", "These states are calculated without spin–orbit coupling, which would split Br 4p and Tl 6p.", "The remaining notes are on the crystal's structure and ground state.", "Without spin–orbit coupling, the gap in r²SCAN+rVV10 of a halide of Tl or Pb is typically about 10% too narrow.", "With spin–orbit coupling a gap in r²SCAN+rVV10 is usually too narrow, so it needn't be nearer the real one than the gap without."], "values": {"filled_shells": {"Tl 6s": {"electrons_per_atom": 1.9, "centre_eV": -3.79, "lower_mark_eV": -5.5, "upper_mark_eV": -0.9}, "Tl 6p": {"electrons_per_atom": 0.8, "centre_eV": null, "lower_mark_eV": null, "upper_mark_eV": -1.8}, "Br 4p": {"electrons_per_atom": 5.3, "centre_eV": -1.82, "lower_mark_eV": -4.1, "upper_mark_eV": -0.7}, "Cl 3p": {"electrons_per_atom": 5.4, "centre_eV": -2.08, "lower_mark_eV": -3.9, "upper_mark_eV": -1.1}}, "shares_within_0.3_eV_of_the_valence_band_top_percent": {"Br 4p": 45, "Tl 6s": 32, "Cl 3p": 20, "Tl 6p": 2, "the rest": 1}, "shares_within_0.3_eV_of_the_conduction_band_bottom_percent": {"Tl 6p": 78, "Cl 3p": 3, "Tl 6s": 1, "Br 4p": 1, "the rest": 18}, "shares_of_the_highest_filled_state_percent": {"Br 4p": 47, "Tl 6s": 35, "Cl 3p": 18}, "shares_of_the_lowest_empty_state_percent": {"Tl 6p": 81, "the rest": 19}}, "structure": {"cell": {"a": 3.839, "b": 5.429, "c": 10.822}, "sites": [["Tl", "1a", 0, 0, 0], ["Tl", "1c", 0, 0, 0.5], ["Tl", "2r", 0, 0.5, 0.2575], ["Br", "1f", 0.5, 0.5, 0], ["Cl", "1h", 0.5, 0.5, 0.5], ["Cl", "2s", 0.5, 0, 0.2532]], "relaxed_in": "r²SCAN+rVV10", "starting_structure": "a calculated one from the Materials Project"}, "ground_state": {"method": "r²SCAN+rVV10", "program": "our DFT code", "energy_above_hull_meV_per_atom": 4, "magnetic_order": "none"}, "notes_on_the_results": {"notes": ["Part of Tl 6p lies far down, among the s bands, which pull its lower mark down to −14.4 eV, and can pull its centre too, which comes out at −5.01 eV, so neither is given as a value.", "The remaining notes are on the crystal's structure and ground state.", "An estimate puts this formula's other structure higher. It rests on a stored DFT result in our DFT code's r²SCAN, shifted by a fit to the scale of our DFT code's r²SCAN+rVV10. Only the shift depends on a structure that a learned potential relaxed."]}, "run_times": {"this_property": ["Our DFT code, r²SCAN+rVV10 single point with density of states (8 atoms, 105 k-points, 750-point k-mesh for the density of states): 7 s on 16 vCPUs (AMD EPYC)."]}}